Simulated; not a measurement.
{"formula": "TlNbOBr4", "space_group": "C2", "property": "Raman spectrum", "method": {"name": "harmonic modes at Γ, from force constants by displacements in r²SCAN+rVV10, and Born charges and Raman tensors by perturbation theory in r²SCAN, with Placzek's formula for a powder's areas at 532 nm and 300 K, off resonance", "program": "The DFT code, with our own scripts for the modes, their symmetries and their areas", "known_error": "In our tests on 40 insulators, half of 110 measured Raman lines were met within 1.4%, and nine in ten within 7%; the line of largest area was the one that is measured strongest in 8 of 10 crystals (whose spectra we took from memory), and no efficiency was set against a measured one."}, "notes": ["Strongest means of largest area. Widths aren't calculated, and a narrow line may stand taller.", "Only a few kinds of bond are examined in naming a mode's motion, so it may also stretch others.", "The vibrations are calculated without spin–orbit coupling, which can shift them with such heavy atoms.", "Stability away from Γ wasn't calculated.", "The remaining notes are on the crystal's structure and ground state.", "The gap of a halide in r²SCAN+rVV10 is typically 25 to 35% too narrow, by our tests."], "caution": "Some of these results are doubtful; see the notes after them.", "values": {"lines_allowed_by_symmetry": 18, "strongest_line_cm-1": 694, "strongest_line_percent_of_area": 23, "strongest_line_efficiency_1e-9_per_cm_per_sr": 2100, "total_efficiency_1e-9_per_cm_per_sr": 9100, "lines": [{"frequency_cm-1": 30, "symmetry": "B", "area_percent_of_strongest": null, "kinetic_energy_and_motion": "Tl 61%, Nb 19%, Br 18%"}, {"frequency_cm-1": 44, "symmetry": "A", "area_percent_of_strongest": null, "kinetic_energy_and_motion": "Tl 67%, Br 24%"}, {"frequency_cm-1": 49, "symmetry": "B", "area_percent_of_strongest": null, "kinetic_energy_and_motion": "Tl 66%, Br 29%"}, {"frequency_cm-1": 69, "symmetry": "A", "area_percent_of_strongest": 1, "kinetic_energy_and_motion": "Br 100%"}, {"frequency_cm-1": 74, "symmetry": "A", "area_percent_of_strongest": 10, "kinetic_energy_and_motion": "Br 100%"}, {"frequency_cm-1": 76, "symmetry": "B", "area_percent_of_strongest": 93, "kinetic_energy_and_motion": "Br 96%"}, {"frequency_cm-1": 83, "symmetry": "B", "area_percent_of_strongest": 35, "kinetic_energy_and_motion": "Br 98%"}, {"frequency_cm-1": 88, "symmetry": "B", "area_percent_of_strongest": 3, "kinetic_energy_and_motion": "Br 82%"}, {"frequency_cm-1": 98, "symmetry": "B", "area_percent_of_strongest": "<1", "kinetic_energy_and_motion": "Br 83%"}, {"frequency_cm-1": 126, "symmetry": "A", "area_percent_of_strongest": 100, "kinetic_energy_and_motion": "Br 88%"}, {"frequency_cm-1": 131, "symmetry": "A", "area_percent_of_strongest": 25, "kinetic_energy_and_motion": "Nb 51%, Br 43%"}, {"frequency_cm-1": 168, "symmetry": "A", "area_percent_of_strongest": 1, "kinetic_energy_and_motion": "Br 100%"}, {"frequency_cm-1": 209, "symmetry": "A", "area_percent_of_strongest": 56, "kinetic_energy_and_motion": "Br 95%"}, {"frequency_cm-1": 220, "symmetry": "B", "area_percent_of_strongest": 1, "kinetic_energy_and_motion": "Nb 46%, Br 44%"}, {"frequency_cm-1": 231, "symmetry": "B", "area_percent_of_strongest": 1, "kinetic_energy_and_motion": "Br 46%, Nb 38%, O 15%"}, {"frequency_cm-1": 275, "symmetry": "B", "area_percent_of_strongest": 3, "kinetic_energy_and_motion": "O 81%, Nb 18%"}, {"frequency_cm-1": 280, "symmetry": "B", "area_percent_of_strongest": 5, "kinetic_energy_and_motion": "O 74%, Nb 25%"}, {"frequency_cm-1": 694, "symmetry": "A", "area_percent_of_strongest": 100, "kinetic_energy_and_motion": "O 89%; stretches Nb–O"}], "optical_modes_by_where_symmetry_allows_them": {"Raman and infrared": "8A + 10B"}, "mean_electronic_permittivity": 5.22}, "structure": {"cell": {"a": 13.062, "b": 3.97, "c": 7.656, "beta": 107.62}, "sites": [["Tl", "2a", 0, 0, 0], ["Nb", "2b", 0, 0.5547, 0.5], ["O", "2b", 0, 0.9997, 0.5], ["Br", "4c", 0.1421, 0.4896, 0.3358], ["Br", "4c", 0.1467, 0.4902, 0.8084]], "relaxed_in": "r²SCAN+rVV10", "starting_structure": "a calculated one from the Materials Project"}, "ground_state": {"method": "r²SCAN+rVV10", "program": "dft", "energy_above_hull_meV_per_atom": 0, "magnetic_order": "none"}, "notes_on_the_results": {"notes": ["Its lines under 50 cm⁻¹ aren't counted among the strongest, in the shares or in the efficiencies. They lie close to the laser's own line, and their areas go nearly as the inverse square of an unsure frequency. As calculated, and in percent of the strongest line above 50 cm⁻¹, those areas are under 1 at 30, 3 at 44 and 2 at 49 cm⁻¹.", "The line at 126 cm⁻¹ is 100% as strong as the strongest, so a small error could make them change places.", "In the vibration at 694 cm⁻¹, with the largest move of an atom taken as 0.1 Å, the first-order changes of length include +0.11 Å for Nb–O (1.77 Å long).", "For the three strongest lines above 50 cm⁻¹, the sites with at least 15% of the kinetic energy are: O (89%) in the A line at 694 cm⁻¹; Br1 (54%) and Br2 (35%) in the A line at 126 cm⁻¹; Br2 (80%) and Br1 (16%) in the B line at 76 cm⁻¹. An element's sites are numbered in the structure's order.", "With a least direct gap of only 1.58 eV in r²SCAN+rVV10, the Raman strengths are rough, and in our test a gap of 1.2 eV gave ZnO the wrong strongest line. They grow fast as a gap narrows, so any error in the gap shows in them, and a laser of 2.33 eV that is near the real gap, or above it, gives other strengths, by resonance.", "Polar modes are given at their transverse frequencies, with only the Raman area that is scattered within about 15 cm⁻¹ of those. Their longitudinal and oblique waves scatter at other frequencies, up to 785 cm⁻¹, and are left out of the lines, the total and the shares."]}, "run_times": {"this_property": ["r²SCAN+rVV10 finite-difference Γ-point phonons with their ground state (7 atoms, 80 k-points): 54 s on 16 vCPUs (AMD EPYC).", "r²SCAN DFPT permittivity and Born charges with their ground state (7 atoms, 80 k-points, further k-points of its own for the field's response): 17 s on 16 vCPUs (AMD EPYC).", "r²SCAN DFPT Raman tensors and χ⁽²⁾ with their ground state (7 atoms, 108 k-points, 320-point k-mesh for the density and further k-points of its own for the field's response): 1.8 min on 16 vCPUs (AMD EPYC).", "Together these used 48 vCPU-minutes."]}}